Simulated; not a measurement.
{"formula": "Nb2S9", "space_group": "P-1", "property": "point defect", "of": {"defect": "F on S's site", "site": ["S", "2i", 0.3978, 0.0927, 0.2061]}, "method": {"name": "r²SCAN+rVV10 supercell at one k-point, searched from several starting structures in PBEsol, corrected for its size, and set against HSE06's band edges", "program": "VASP 6.6.1, with our DFT code for the band edges and the permittivity, our DFT code for the search for higher spins, and pydefect 0.10.1 for the correction"}, "notes": ["Only the nearest neighbours are listed, so longer bonds may be left out.", "The remaining notes are on the crystal's structure and ground state.", "The gap in r²SCAN+rVV10 is typically 20 to 30% too narrow, by our tests."], "caution": "Some of these results are doubtful; see the notes after them.", "values": {"host_band_gap_eV": 2.04, "stable_charges": null, "transition_levels": [{"charges": "+1/0", "above_valence_band_eV": null, "below_conduction_band_eV": null}, {"charges": "0/-1", "above_valence_band_eV": 0.7, "below_conduction_band_eV": 1.34}], "formation_energy_with_fermi_level_at_valence_band_top_eV": {"+1": null, "0": 0.75, "-1": 1.45}, "formation_energy_with_fermi_level_in_mid_gap_eV": 0.43, "growth_for_these_energies": {"favours_the_defect": "most", "chemical_potentials_from_elements_at_0_K_eV": {"F": -3.25, "S": 0.0}, "in_equilibrium_with": ["the phases into which the crystal would decompose, in its place", "elemental S", "solid NbS₃ from the Materials Project", "solid NbF₅ from the Materials Project"]}, "unpaired_electrons": {"+1": null, "0": 1, "-1": 0}, "capture_of_a_carrier": {"charge_before": 0, "captures": "electron", "zero_phonon_line_eV": 1.34, "relaxation_energy_eV": 0.2, "mean_phonon_energy_meV": 34, "huang_rhys_factor": null, "classical_barrier_to_nonradiative_capture_eV": null, "emission_peak_if_radiative_eV": 1.14, "emission_width_at_300_K_eV": 0.26}}, "structure": {"cell": {"a": 7.793, "b": 8.143, "c": 7.886, "alpha": 98.66, "beta": 91.12, "gamma": 94.31}, "sites": [["Nb", "2i", 0.0921, 0.1371, 0.1006], ["Nb", "2i", 0.4133, 0.3958, 0.3591], ["S", "2i", 0.0087, 0.5847, 0.7934], ["S", "2i", 0.0323, 0.8592, 0.1928], ["S", "2i", 0.0916, 0.3104, 0.4102], ["S", "2i", 0.1781, 0.0031, 0.8114], ["S", "2i", 0.2301, 0.4304, 0.084], ["S", "2i", 0.3503, 0.6933, 0.4632], ["S", "2i", 0.3978, 0.0927, 0.2061], ["S", "2i", 0.4258, 0.3343, 0.6635], ["S", "2i", 0.4398, 0.7371, 0.8947]], "relaxed_in": "r²SCAN+rVV10", "starting_structure": "a guess, made by putting other elements into another crystal's structure, and relaxing or resizing it with learned potentials"}, "ground_state": {"method": "r²SCAN+rVV10", "program": "our DFT code", "energy_above_hull_meV_per_atom": 26, "magnetic_order": "none"}, "notes_on_the_results": {"notes": ["Charges from +1 to −1 were calculated, in a supercell of 66 atoms whose images lie 11.2 Å apart. There, at one mean-value k-point, away from Γ, VASP relaxed eleven defect structures with PBEsol, and then, with r²SCAN+rVV10, the best at each charge that the defect held. A relaxation stops, often at its first step in the second functional, once it is predicted to gain under 4 meV more in the first or 8 meV in the second, and that gain is counted. One that runs out of steps may have up to 50 meV left. The size correction (after Kumagai and Oba) uses a static permittivity of 5.3 to 9.1 by axis. Of three sites it is on the one that is lowest at a charge of +1, by 0.33 and 0.34 eV in PBEsol. Its other charges were started only there, and on another site its levels may differ. Of the nine sites that S has, only three were calculated.", "Aligned by the mean electrostatic potential, HSE06's valence-band top lies 0.35 eV below r²SCAN+rVV10's, and its conduction-band bottom 0.37 eV above r²SCAN+rVV10's, whose gap is 1.33 eV with the supercell's settings. Unless it is said below, a deep level stays put while those edges move, so its depth changes by that edge's shift.", "At a charge of +1, it has 2 Nb at 2.16 to 2.19 Å, where S had 1 S at 2.06 Å (of which 1 S is now 2.84 Å away), and lies 0.7 Å off the site, and one S atom has moved 0.9 Å off its site. At a charge of 0, with one unpaired electron and 72% of the atoms' spin on two Nb, it has 2 Nb at 2.17 to 2.20 Å, where S had 1 S at 2.06 Å (of which 1 S is now 2.83 Å away), and lies 0.7 Å off the site, and one S atom has moved 0.8 Å off its site. At a charge of −1, it has 2 Nb at 2.15 to 2.26 Å, where S had 1 S at 2.06 Å (of which 1 S is now 2.81 Å away), and lies 0.7 Å off the site, and one S atom has moved 0.8 Å off its site.", "These energies put the crystal 26 meV per atom above its competing phases of other formulas, which is within the functional's error, so it is taken as level with them, which narrows the chemical potentials' range or fixes them.", "Where a closed shell's last filled and first empty orbitals lay close in energy and were at least partly localised, our DFT code relaxed it in r²SCAN+rVV10 both without spin and as a triplet. For the charge of +1, where they lay 0.04 eV apart, the triplet was then relaxed in VASP too, and there it lies 0.03 eV higher than the closed shell once the spread carriers have moved with the band edges (0.31 eV lower before). So the spin at +1 is unsure in r²SCAN+rVV10. No state with opposed spins and no net moment was sought.", "For the charge of +1 the higher spin is passed over only for how its spread carriers are counted. With the true, wider gap the defect might hold them otherwise than in r²SCAN+rVV10, and that spin might then be the lower. So the energy at a charge of +1 turns on that, and isn't settled. That leaves the list of stable charges and the level (+1/0) unsettled.", "At a charge of 0 the defect can capture an electron from the conduction-band bottom, which frees 1.34 eV. The atoms then move, by 2.0 amu^½ Å in mass-weighted distance, and give 0.20 eV to phonons, so the emission peaks at 1.14 eV. Of that relaxation, 0.03 eV is the correction for the cell's size, mostly for the ions' polarisation beyond it. The motion and its forces are only those within the cell. By the forces that set off that motion, the phonons' mean energy is 34 meV. That makes the band 0.19 eV wide at half its height in the cold, and 0.26 eV at 300 K. The classical barrier to capture and the Huang–Rhys factor are too sensitive to the small forces that were left on the initial structure to be given. Any error in HSE06's gap passes into these energies. Stiff modes rule the phonons' mean energy, so a Huang–Rhys factor made from it would be a lower bound. The electron is taken from its band's edge, though by this method it first traps itself in this crystal, by 0.58 eV, which would lower the zero-phonon line by as much. In our tests in GaN, this method's emission peaks were 0.15 to 0.9 eV too low.", "This method gives each carrier all of its band edge's move from r²SCAN to HSE06, or none of it, though a carrier may really take a part. Carriers that several atoms near the defect share are given none, which may leave the calculated state too low at a charge of +1 and 0. So the energy at a charge of +1 turns on that, and isn't settled. That leaves the same results unsettled.", "These numbers aren't settled, and are only for information. The charges that came out stable are +1, 0 and −1. With the Fermi level at the valence-band top, the formation energy came out at 0.68 eV at a charge of +1. Counted from the valence-band top, the runs put the level (+1/0) at 0.06 eV.", "F₂ is taken as no richer than at 1000 K and 1 bar, and all else is at 0 K. With the Fermi level less than 0.59 eV below the conduction-band bottom its energy is below zero, so it would form until it had pushed the Fermi level back."], "on_the_method": {"known_error": "Twenty donors' levels were 0.15 eV from measured ones on average, but the seven deeper than 0.1 eV were 0.4 off and the worst 1.4; formation energies were 0.5 eV off for Schottky and Frenkel pairs, nearly all in halides, and a like calculation of neutral oxygen vacancies was 0.8 eV off."}}, "run_times": {"this_property": ["Our DFT code, r²SCAN single point (22 atoms, 3×3×3 k-mesh): 8 s on 4 vCPUs (AMD EPYC).", "Our DFT code, r²SCAN single point (22 atoms, 90 k-points): 12 s on 16 vCPUs (AMD EPYC).", "Our DFT code, r²SCAN single point with band energies, 3 runs (22 atoms, 3×3×3 k-mesh): from 7 s (bands at 15 k-points) to 18 s (bands at 107 k-points) on 16 vCPUs (AMD EPYC), summing to 35 s.", "Our DFT code, HSE06 single point with band energies (22 atoms, 36 k-points, bands at 3 k-points): 4.4 min on 32 vCPUs (AMD EPYC).", "Our DFT code, r²SCAN single point with band energies (22 atoms, 48 k-points, bands at 4 k-points): 10 s on 16 vCPUs (AMD EPYC).", "Our DFT code, r²SCAN DFPT Γ-point phonons, permittivity and Born charges with their ground state (22 atoms, 48 k-points, further k-points of its own for the field's response): 2.6 min on 16 vCPUs (AMD EPYC).", "pydefect, finite-size charge corrections, 15 runs: 2 to 4 s each on 4 vCPUs, summing to 44 s.", "Our DFT code, r²SCAN+rVV10 relaxation of a supercell's atoms, to compare its spins, 2 runs (66 atoms, 1 k-point): 2.3 min (3 steps) and 7.6 min (spin-polarised, 5 steps) on 4 vCPUs (Intel Xeon).", "Its runs, timed or not, include those on the perfect crystal, and any on an element, but not those behind its hull of competing phases."]}}